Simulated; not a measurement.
{"formula": "Zn5Se4S", "space_group": "R3m", "property": "point defect", "of": {"defect": "F on Se's site", "site": ["Se", "3a", 0, 0, 0.1474]}, "method": {"name": "r²SCAN supercell at one k-point, searched from several starting structures in PBEsol, corrected for its size, and set against HSE06's band edges", "program": "VASP 6.6.1, with our DFT code for the band edges and the permittivity, and pydefect 0.10.1 for the correction", "known_error": "Twenty donors' levels were 0.15 eV from measured ones on average, but the seven deeper than 0.1 eV were 0.4 off and the worst 1.4; formation energies were 0.5 eV off for Schottky and Frenkel pairs, nearly all in halides, and a like calculation of neutral oxygen vacancies was 0.8 eV off."}, "notes": ["The remaining notes are on the crystal's structure and ground state.", "The gap in r²SCAN is typically 20 to 30% too narrow, by our tests."], "caution": "Some of these results are doubtful; see the notes after them.", "values": {"host_band_gap_eV": 2.45, "stable_charges": [1, -1], "transition_levels": [{"charges": "+1/-1", "above_valence_band_eV": 1.9, "below_conduction_band_eV": 0.56}], "formation_energy_with_fermi_level_at_valence_band_top_eV": {"+1": -0.11, "-1": 3.68}, "formation_energy_with_fermi_level_in_mid_gap_eV": 1.12, "growth_for_these_energies": {"favours_the_defect": "most", "chemical_potentials_from_elements_at_0_K_eV": {"F": -3.89, "Se": -1.7}, "in_equilibrium_with": ["the phases into which the crystal would decompose, in its place", "elemental Zn", "solid ZnS from the Materials Project", "solid ZnF₂ from the Materials Project"]}}, "structure": {"cell": {"a": 3.967, "c": 48.6}, "sites": [["Zn", "3a", 0, 0, 0], ["Zn", "3a", 0, 0, 0.1978], ["Zn", "3a", 0, 0, 0.3956], ["Zn", "3a", 0, 0, 0.5988], ["Zn", "3a", 0, 0, 0.7968], ["Se", "3a", 0, 0, 0.1474], ["Se", "3a", 0, 0, 0.5484], ["Se", "3a", 0, 0, 0.7464], ["Se", "3a", 0, 0, 0.9495], ["S", "3a", 0, 0, 0.3476]], "relaxed_in": "r²SCAN", "starting_structure": "a calculated one from the Materials Project"}, "ground_state": {"method": "r²SCAN", "program": "our DFT code", "energy_above_hull_meV_per_atom": 8, "magnetic_order": "none"}, "repeats": [{"of": "the study of a defect", "report": ["With r²SCAN, our DFT code recomputed the charge states that are stable or nearly so, on VASP's structures, with its own PAW files and elemental energies. The conditions of growth, the permittivity and HSE06's shift of the band edges weren't recomputed. Our DFT code's orbitals weren't examined, so VASP's runs decide which states count, and which of them move with a band edge. VASP's values are in brackets. Counting from the valence-band top, it has (+1/−1) at 1.89 eV (1.89 eV). The defect's formation energy in mid-gap is 1.13 eV (1.12 eV), and its emission peaks at 1.16 eV (1.14 eV). The band is 0.57 eV wide (0.57 eV) at 300 K, but that keeps the phonons' energy from VASP's forces. The light is that of the transition that was picked from VASP's levels, and its relaxation is 1.10 eV (1.11 eV).", "The light's figures are only for information in both codes.", "The repeat doesn't remove any doubt that the notes give."], "run_times": {"this_calculation": ["Our DFT code, r²SCAN single point, 5 runs (70 atoms, 1 k-point): from 47 s (charged cell) to 84 s (spin-polarised) on 4 vCPUs (AMD EPYC), summing to 4.8 min.", "pydefect, finite-size charge corrections, 3 runs: 3 s each on 4 vCPUs (AMD EPYC), summing to 9 s.", "Our DFT code, r²SCAN single point with band energies, 2 runs (10 atoms, 100 k-points): 17 s (bands at 26 k-points) and 20 s (bands at 17 k-points) on 4 vCPUs (AMD EPYC).", "Together these used 22 vCPU-minutes."]}}], "notes_on_the_results": {"notes": ["Charges from +1 to −1 were calculated, in a supercell of 70 atoms whose images lie 10.5 Å apart. There, at one mean-value k-point, away from Γ, VASP relaxed twelve defect structures with PBEsol, and then, with r²SCAN, the best at each charge that the defect held. A relaxation stops, often at its first step in the second functional, once it is predicted to gain under 4 meV more in the first or 8 meV in the second, and that gain is counted. One that runs out of steps may have up to 50 meV left. The size correction (after Kumagai and Oba) uses a static permittivity of 9.3 to 9.4 by axis. Of three sites it is on the one that is lowest at a charge of +1, by 0.20 and 0.21 eV in PBEsol. Its other charges were started only there, and on another site its levels may differ. Of the four sites that Se has, only three were calculated.", "Aligned by the mean electrostatic potential, HSE06's valence-band top lies 0.34 eV below r²SCAN's, and its conduction-band bottom 0.21 eV above r²SCAN's, whose gap is 1.90 eV with the supercell's settings. Unless it is said below, a deep level stays put while those edges move, so its depth changes by that edge's shift.", "The level (+1/−1) takes more than one electron at once (negative U), and there the charge 0 lies 0.35 eV higher with its electron self-trapped (and its self-interaction taken out).", "At a charge of +1, it has 3 Zn at 2.11 to 2.44 Å, where Se had 4 Zn at 2.44 Å (of which 1 Zn is now 3.57 Å away), and lies 0.6 Å off the site. At a charge of −1, it has 2 Zn at 1.99 Å, where Se had 4 Zn at 2.44 Å (of which 2 Zn are now 2.72 to 2.99 Å away), and lies 1.1 Å off the site, and one Zn atom has moved 0.9 Å towards the defect's site.", "These energies put the crystal 8 meV per atom above its competing phases of other formulas, which is within the functional's error, so it is taken as level with them, which narrows the chemical potentials' range or fixes them.", "The following capture's numbers are only for information, and aren't settled, since one of its two states is never stable. At a charge of 0 the defect can capture a hole from the valence-band top, which frees 2.25 eV. The atoms then move, by 9.0 amu^½ Å in mass-weighted distance, and give 1.11 eV to phonons, so the emission peaks at 1.14 eV. Of that relaxation, 0.09 eV is the correction for the cell's size, mostly for the ions' polarisation beyond it. The motion and its forces are only those within the cell. By the forces that set off that motion, the phonons' mean energy is 18 meV, and so the Huang–Rhys factor is 60. That makes the band 0.34 eV wide at half its height in the cold, and 0.57 eV at 300 K. The two states' parabolas cross 0.29 eV up, which is the classical barrier to capture without light. Any error in HSE06's gap passes into these energies. This capture is at the level (+1/0), 2.25 eV above the valence-band top and 0.20 eV below the conduction-band bottom. That isn't among the levels above, since the state at a charge of 0 misses being stable by 0.35 eV where it comes nearest. In that state the electron traps itself. 21% of its orbital is on one Zn, with 18% on another Zn, 26% in all on four Se and 6% on one F, up to 4.4 Å away. The first Zn's 3 bonds to Se, of 2.39 to 2.43 Å, lengthen by between 0.06 and 0.22 Å. The Zn moves 0.44 Å relative to those neighbours. Of the atoms that hold it, two Zn close from 4.58 to 3.33 Å.", "With the Fermi level at the valence-band top, the formation energy is 2.14 eV at a charge of 0. By these runs that charge is never stable.", "F₂ is taken as no richer than at 1000 K and 1 bar, and all else is at 0 K. With the Fermi level less than 0.11 eV above the valence-band top its energy is below zero, so it would form until it had pushed the Fermi level back.", "Only the nearest neighbours are listed, so longer bonds may be left out. HSE06 often makes so wide a gap too narrow, by a few tenths of an eV or, in the widest, by over 2 eV, so levels may lie further from one edge or both than is given, and one just inside the true gap may be missed. The edges' error also passes into the formation energies of charged states, and of those with a shallow or localised carrier."]}, "run_times": {"this_property": ["Our DFT code, r²SCAN single point (10 atoms, 49 k-points): 9 s on 4 vCPUs (AMD EPYC).", "Our DFT code, HSE06 single point (10 atoms, 49 k-points): 25 s on 16 vCPUs (AMD EPYC).", "Our DFT code, r²SCAN single point with band energies (10 atoms, 100 k-points, bands at 4 k-points): 13 s on 4 vCPUs (AMD EPYC).", "Our DFT code, r²SCAN DFPT Γ-point phonons, permittivity and Born charges with their ground state (10 atoms, 100 k-points, further k-points of its own for the field's response): 76 s on 16 vCPUs (AMD EPYC).", "pydefect, finite-size charge corrections, 15 runs: 2 to 6 s each on 4 vCPUs, summing to 44 s.", "Its runs, timed or not, include those on the perfect crystal, and any on an element, but not those behind its hull of competing phases."]}}